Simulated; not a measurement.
{"formula": "Y6RhSn2", "space_group": "P-62m", "property": "Bader charges", "method": {"name": "r²SCAN, with Bader's analysis of the density", "program": "our DFT code", "known_error": "In our tests on over 100 crystals, our DFT code's and VASP's mean charges of an element differed by 0.01 e in the median, and by about 0.3 e at most, in perchlorates, where our DFT code's match a calculation with all the electrons."}, "notes": ["Sites are numbered by element in the order of the structure's list, and are given only where an element's atoms differ by 0.05 e or more.", "A Bader charge is not an oxidation state: in a salt it's usually smaller, and in an alloy it also counts how the atoms share the space.", "Our own script averages the atoms' charges, and gives any maximum of the density on a bond between two like atoms of a non-metal or metalloid to those atoms.", "Electrons between the atoms, as in an electride, count as an atom's unless the density has a maximum there.", "The values leave out spin–orbit coupling.", "The remaining notes are on the crystal's structure and ground state.", "r²SCAN can give a metal moments that are too large, or that the real one lacks, and can choose the wrong order."], "structure": {"cell": {"a": 8.385, "c": 4.098}, "sites": [["Y", "3f", 0.4039, 0, 0], ["Y", "3g", 0.7587, 0, 0.5], ["Rh", "1a", 0, 0, 0], ["Sn", "2d", "1/3", "2/3", 0.5]], "relaxed_in": "r²SCAN", "starting_structure": "a calculated one from the Alexandria database"}, "values": {"mean_charges_e": {"Y": 1.33, "Rh": -3.27, "Sn": -2.35}, "charges_of_unlike_sites_e": {"Y1": 1.36, "Y2": 1.3}, "mean_basin_volumes_Å3": {"Y": 20.0, "Rh": 41.2, "Sn": 44.1}}, "ground_state": {"method": "r²SCAN", "program": "our DFT code", "energy_above_hull_meV_per_atom": 50, "magnetic_order": "ferromagnetic"}, "run_times": {"this_property": ["Our DFT code, r²SCAN single point with Bader charges (9 atoms, 432 k-points, spin-polarised): 1.7 min on 4 vCPUs (AMD EPYC)."]}}